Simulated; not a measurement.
{"formula": "MnPd3Au", "space_group": "C2/c", "property": "Bader charges", "method": {"name": "r²SCAN, with Bader's analysis of the density", "program": "our DFT code", "known_error": "In our tests on over 100 crystals, our DFT code's and VASP's mean charges of an element differed by 0.01 e in the median, and by about 0.3 e at most, in perchlorates, where our DFT code's match a calculation with all the electrons."}, "notes": ["Sites are numbered by element in the order of the structure's list, and are given only where an element's atoms differ by 0.05 e or more.", "A Bader charge is not an oxidation state: in a salt it's usually smaller, and in an alloy it also counts how the atoms share the space.", "Our own script averages the atoms' charges, and gives any maximum of the density on a bond between two like atoms of a non-metal or metalloid to those atoms.", "Electrons between the atoms, as in an electride, count as an atom's unless the density has a maximum there.", "The values leave out spin–orbit coupling.", "The remaining notes are on the crystal's structure and ground state.", "r²SCAN can give a metal moments that are too large, or that the real one lacks, and can choose the wrong order."], "caution": "The crystal's structure or ground state is in some doubt; see the notes after the results.", "structure": {"cell": {"a": 4.799, "b": 14.073, "c": 4.798, "beta": 107.78}, "sites": [["Mn", "4e", 0, 0.1474, 0.25], ["Pd", "4e", 0, 0.5506, 0.25], ["Pd", "4e", 0, 0.7491, 0.25], ["Pd", "4e", 0, 0.9487, 0.25], ["Au", "4e", 0, 0.35, 0.25]], "relaxed_in": "r²SCAN", "starting_structure": "a calculated one from the Alexandria database"}, "values": {"mean_charges_e": {"Mn": 1.01, "Pd": -0.21, "Au": -0.38}, "charges_of_unlike_sites_e": {"Pd1": -0.15, "Pd2": -0.25, "Pd3": -0.23}, "mean_basin_volumes_Å3": {"Mn": 11.0, "Pd": 16.0, "Au": 18.1}}, "ground_state": {"method": "r²SCAN", "program": "our DFT code", "energy_above_hull_meV_per_atom": 12, "magnetic_order": "antiferromagnetic"}, "notes_on_the_results": {"notes": ["The remaining notes are on the crystal's structure and ground state.", "A non-collinear magnetic order, of which none was calculated, is likely to be lower."]}, "run_times": {"this_property": ["Our DFT code, r²SCAN single point with Bader charges (40 atoms, 192 k-points, spin-polarised): 5.2 min on 32 vCPUs (AMD EPYC)."]}}